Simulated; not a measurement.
{"material": "amorphous P₀.₈Hf₀.₂O₂.₄ on InSb", "family": "amorphous insulators on silicon, germanium and other cubic channels", "design": {"channel": "InSb", "host": "P", "guest": "Hf", "share": 0.2, "nitrogen": 0}, "what": "one cell of amorphous P₀.₈Hf₀.₂O₂.₄", "formula": "Hf6O72P24", "method": "Quenched from the melt with the learned potential PET-MAD, which also gave the vibrations, and relaxed with its cell in r²SCAN (our DFT code). The gap with vibrations is from one snapshot, so its difference from the gap at rest is noisy. A gap is at Γ. It passes over one filled level for every 20 anions, and up to as many empty ones that are spread over fewer than ten atoms. The optical permittivity is from r²SCAN in VASP.", "check_against_measurements": {"summary": "This method failed its check, against internal photoemission from one group on 12 channels and photoemission from seven groups on silicon. Between channels, a change in the insulator's conduction edge over the channel's valence edge was 0.68 eV off (root mean square), where 0.5 was allowed and predicting no change gives 0.70. A change of insulator was 0.69 eV off for electrons, against 0.64, and 0.87 for holes, against 0.92. Without silica, both were about twice as far off as predicting no change. Against internal photoemission, the conduction edges of insulators other than silica lay 0.5 eV too low on silicon, on average, and 0.5 eV too high on germanium. Barriers for holes were 0.7 eV too high on average, and Al₂O₃'s and HfO₂'s on silicon 0.9 to 2.3 eV too high. Nine of the alloy channels weren't compared, SiGe among them. The channel's gap, which the barrier for electrons subtracts, is unchecked, as are the density, the permittivity and the bonds.", "properties": {}}, "caveats": ["By our own rule, a cell is partly crystallised if its cations' strongest Bragg peak is over half a perfect crystal's. Glassy ones have 0.15 to 0.4 of it, and some lie between.", "The hybrid's gaps of these glasses can miss those of real films by about 2 eV either way. Silica's is 9.9 eV against a measured 8.9 (Afanas'ev and Stesmans, 2000)."], "quench_ps": 13.8, "partly_crystallised": false, "density_g_cm3": 2.808, "optical_permittivity_zz": 2.178, "gap_ev": {"r2scan": 5.469, "hse06": 6.661, "dielectric_dependent_pbe0": 9.637, "dielectric_dependent_pbe0_with_vibrations": 8.846}, "cations": {"Hf": {"anions_around": 5.667, "median_bond_angstrom": 2.075}, "P": {"anions_around": 4.0, "median_bond_angstrom": 1.561}}, "largest_force_left_ev_angstrom": 0.047, "structure_from_learned_potential": {"lattice_angstrom": [[12.311, 0.0, 0.0], [0.0, 12.311, 0.0], [0.0, 0.0, 12.311]], "sites_fractional": [["O", 0.3096, 0.2857, 0.8367], ["O", 0.8437, 0.3932, 0.6897], ["O", 0.2901, 0.7655, 0.2812], ["O", 0.5865, 0.372, 0.1748], ["P", 0.9318, 0.0339, 0.6248], ["P", 0.8332, 0.7166, 0.3583], ["O", 0.0061, 0.9296, 0.096], ["P", 0.843, 0.1694, 0.4467], ["O", 0.2551, 0.7516, 0.5239], ["O", 0.2556, 0.1918, 0.2476], ["P", 0.4051, 0.1241, 0.0236], ["O", 0.485, 0.7372, 0.0372], ["O", 0.0549, 0.9051, 0.4425], ["O", 0.8232, 0.8366, 0.0575], ["O", 0.9413, 0.2344, 0.4474], ["P", 0.1423, 0.5413, 0.7502], ["P", 0.9535, 0.9953, 0.8492], ["P", 0.7517, 0.0524, 0.252], ["O", 0.8792, 0.0332, 0.7478], ["P", 0.0502, 0.6328, 0.295], ["O", 0.0312, 0.7331, 0.5581], ["O", 0.4876, 0.7648, 0.2432], ["O", 0.1877, 0.0047, 0.23], ["Hf", 0.3871, 0.4471, 0.4052], ["O", 0.6276, 0.3321, 0.6509], ["O", 0.7759, 0.508, 0.5453], ["O", 0.6873, 0.9593, 0.2848], ["O", 0.8375, 0.7885, 0.2474], ["O", 0.0284, 0.0997, 0.8731], ["O", 0.4307, 0.7754, 0.4309], ["O", 0.1217, 0.1524, 0.0975], ["O", 0.8923, 0.5866, 0.7019], ["O", 0.6986, 0.5398, 0.7407], ["Hf", 0.6897, 0.3908, 0.4576], ["O", 0.87, 0.9968, 0.9495], ["O", 0.0725, 0.7562, 0.2867], ["O", 0.3555, 0.3756, 0.2528], ["O", 0.7894, 0.6346, 0.1212], ["O", 0.5741, 0.6005, 0.169], ["O", 0.8716, 0.6695, 0.8958], ["O", 0.0873, 0.5026, 0.6476], ["P", 0.38, 0.1826, 0.7908], ["P", 0.8931, 0.9471, 0.0696], ["Hf", 0.1767, 0.6125, 0.5441], ["O", 0.51, 0.0723, 0.059], ["O", 0.5833, 0.3958, 0.848], ["O", 0.7076, 0.4452, 0.006], ["P", 0.5351, 0.3513, 0.7276], ["O", 0.6971, 0.1565, 0.2135], ["P", 0.3976, 0.7208, 0.322], ["P", 0.0102, 0.2193, 0.9129], ["O", 0.0385, 0.0824, 0.6218], ["O", 0.9529, 0.2722, 0.802], ["O", 0.6551, 0.7863, 0.145], ["O", 0.7245, 0.6751, 0.3768], ["O", 0.6313, 0.2538, 0.99], ["O", 0.383, 0.1084, 0.8985], ["O", 0.5395, 0.4249, 0.4429], ["P", 0.3453, 0.8406, 0.5127], ["Hf", 0.1762, 0.8779, 0.3277], ["O", 0.8287, 0.025, 0.1458], ["O", 0.1245, 0.2738, 0.9047], ["O", 0.4968, 0.232, 0.7799], ["Hf", 0.6893, 0.4886, 0.1732], ["O", 0.41, 0.2428, 0.0544], ["O", 0.1126, 0.5898, 0.3944], ["O", 0.3085, 0.066, 0.0851], ["O", 0.0521, 0.5696, 0.1953], ["P", 0.9256, 0.5921, 0.8271], ["O", 0.4406, 0.4163, 0.6984], ["O", 0.0152, 0.8974, 0.8321], ["O", 0.9079, 0.4643, 0.8676], ["O", 0.7675, 0.3136, 0.8619], ["O", 0.8755, 0.8039, 0.4422], ["O", 0.4567, 0.194, 0.2685], ["O", 0.9229, 0.63, 0.3445], ["P", 0.8669, 0.3618, 0.8073], ["O", 0.1518, 0.2841, 0.695], ["O", 0.3332, 0.1265, 0.6997], ["P", 0.1925, 0.3174, 0.7994], ["O", 0.8384, 0.0822, 0.5505], ["P", 0.7762, 0.7528, 0.1411], ["O", 0.8378, 0.0885, 0.3436], ["O", 0.1875, 0.4457, 0.8243], ["O", 0.3422, 0.2786, 0.4181], ["O", 0.4006, 0.599, 0.3285], ["O", 0.289, 0.5094, 0.5104], ["P", 0.3542, 0.2584, 0.2967], ["P", 0.9828, 0.8326, 0.5104], ["P", 0.5428, 0.7166, 0.1372], ["P", 0.6647, 0.356, 0.9341], ["O", 0.7335, 0.2289, 0.4547], ["Hf", 0.5619, 0.2205, 0.143], ["O", 0.7409, 0.4398, 0.317], ["O", 0.2895, 0.923, 0.4342], ["O", 0.224, 0.6248, 0.7194], ["O", 0.9259, 0.9061, 0.6], ["O", 0.4024, 0.8791, 0.6074], ["P", 0.787, 0.5152, 0.6666], ["O", 0.9399, 0.242, 0.0042], ["P", 0.2096, 0.1066, 0.1614], ["O", 0.0528, 0.5959, 0.8283]]}, "structure_after_r2scan": {"lattice_angstrom": [[12.924, -0.068, -0.249], [-0.068, 11.767, -0.177], [-0.249, -0.177, 11.54]], "sites_fractional": [["O", 0.3158, 0.282, 0.8281], ["O", 0.842, 0.4039, 0.7073], ["O", 0.2911, 0.7762, 0.2524], ["O", 0.5737, 0.3776, 0.1702], ["P", 0.9419, 0.0306, 0.6123], ["P", 0.8336, 0.691, 0.3279], ["O", 0.9809, 0.9193, 0.1249], ["P", 0.838, 0.1993, 0.4664], ["O", 0.2133, 0.7503, 0.4664], ["O", 0.2688, 0.1662, 0.2566], ["P", 0.4089, 0.1077, 0.0114], ["O", 0.4757, 0.7608, 0.0359], ["O", 0.0264, 0.8803, 0.4076], ["O", 0.7961, 0.8602, 0.0434], ["O", 0.9156, 0.2863, 0.4973], ["P", 0.1428, 0.5466, 0.7471], ["P", 0.9719, 0.9993, 0.8521], ["P", 0.7681, 0.0681, 0.2647], ["O", 0.9023, 0.0386, 0.7436], ["P", 0.0408, 0.593, 0.2565], ["O", 0.0232, 0.7162, 0.5484], ["O", 0.4866, 0.7829, 0.2583], ["O", 0.1816, 0.9852, 0.2002], ["Hf", 0.3874, 0.4537, 0.41], ["O", 0.6267, 0.3389, 0.6607], ["O", 0.7654, 0.5312, 0.5677], ["O", 0.7477, 0.9607, 0.3189], ["O", 0.8353, 0.7802, 0.2278], ["O", 0.0476, 0.1056, 0.8786], ["O", 0.3983, 0.7983, 0.4399], ["O", 0.1483, 0.159, 0.0789], ["O", 0.9004, 0.6026, 0.7289], ["O", 0.7178, 0.5602, 0.7833], ["Hf", 0.6751, 0.3962, 0.4873], ["O", 0.8879, 0.0115, 0.9493], ["O", 0.077, 0.7172, 0.2473], ["O", 0.3537, 0.3663, 0.2515], ["O", 0.752, 0.6435, 0.0821], ["O", 0.5608, 0.6114, 0.1675], ["O", 0.9197, 0.6893, 0.9398], ["O", 0.0806, 0.4957, 0.644], ["P", 0.3869, 0.182, 0.7739], ["P", 0.8836, 0.9575, 0.0742], ["Hf", 0.1567, 0.5981, 0.5222], ["O", 0.508, 0.0541, 0.0516], ["O", 0.6097, 0.3898, 0.8713], ["O", 0.7344, 0.4253, 0.0414], ["P", 0.5449, 0.3594, 0.7483], ["O", 0.6793, 0.145, 0.2318], ["P", 0.3877, 0.7368, 0.3174], ["P", 0.0355, 0.2313, 0.9263], ["O", 0.0464, 0.0696, 0.5971], ["O", 0.9673, 0.2817, 0.8095], ["O", 0.6451, 0.8062, 0.1528], ["O", 0.729, 0.6394, 0.3274], ["O", 0.6528, 0.2277, 0.0008], ["O", 0.3845, 0.0922, 0.8762], ["O", 0.5338, 0.4407, 0.4555], ["P", 0.2965, 0.8477, 0.5069], ["Hf", 0.1584, 0.8573, 0.3053], ["O", 0.8258, 0.0533, 0.1414], ["O", 0.1413, 0.291, 0.9065], ["O", 0.4995, 0.2354, 0.7875], ["Hf", 0.677, 0.4984, 0.1922], ["O", 0.4162, 0.2333, 0.0441], ["O", 0.0943, 0.5474, 0.3672], ["O", 0.3156, 0.0492, 0.0721], ["O", 0.0335, 0.5219, 0.1515], ["P", 0.9477, 0.6008, 0.8592], ["O", 0.4611, 0.4385, 0.7277], ["O", 0.0253, 0.8932, 0.8392], ["O", 0.9148, 0.4724, 0.8997], ["O", 0.7891, 0.3013, 0.8805], ["O", 0.861, 0.7653, 0.4387], ["O", 0.4594, 0.1853, 0.277], ["O", 0.9192, 0.6055, 0.3062], ["P", 0.879, 0.3649, 0.8272], ["O", 0.1564, 0.2745, 0.6836], ["O", 0.3541, 0.1345, 0.6622], ["P", 0.2034, 0.3187, 0.7909], ["O", 0.8485, 0.0854, 0.545], ["P", 0.7542, 0.7641, 0.1213], ["O", 0.8507, 0.1464, 0.3378], ["O", 0.2113, 0.454, 0.8099], ["O", 0.3526, 0.2768, 0.4331], ["O", 0.3938, 0.6098, 0.3281], ["O", 0.2813, 0.5123, 0.5087], ["P", 0.3601, 0.2478, 0.3048], ["P", 0.9696, 0.8136, 0.4949], ["P", 0.5347, 0.7333, 0.1402], ["P", 0.6904, 0.3375, 0.956], ["O", 0.7241, 0.2291, 0.4779], ["Hf", 0.5582, 0.216, 0.1475], ["O", 0.7233, 0.4213, 0.3337], ["O", 0.2541, 0.9402, 0.4262], ["O", 0.2056, 0.6432, 0.707], ["O", 0.9222, 0.8968, 0.5876], ["O", 0.3206, 0.8658, 0.6291], ["P", 0.7923, 0.5345, 0.6958], ["O", 0.9725, 0.2594, 0.0235], ["P", 0.2213, 0.0936, 0.1481], ["O", 0.0675, 0.5853, 0.8466]]}, "run_times": ["r²SCAN and HSE06 on the channel's crystal in our DFT code (8 atoms): 59 s on 16 vCPUs (AMD EPYC).", "melt, quench and vibrations of the glass with PET-MAD, 6 runs (102 atoms): 901 to 1,815 s each on 4 vCPUs (AMD EPYC, Intel Xeon).", "r²SCAN relaxation of the glass in our DFT code, 6 runs (102 atoms): 179 to 1,545 s each on 16 vCPUs (AMD EPYC, Intel Xeon).", "levels of the glass in our DFT code, once with HSE06 and twice with dielectric-dependent PBE0, 6 runs (102 atoms): 426 to 597 s each on 16 vCPUs (Intel Xeon).", "melt and quench of the insulator on the channel with PET-MAD, 10 runs (287 atoms): 837 to 1,986 s each on 16 vCPUs (AMD EPYC, Intel Xeon).", "r²SCAN relaxation of the stack in our DFT code, 10 runs (287 atoms): 647 to 1,644 s each on 16 vCPUs (AMD EPYC, Intel Xeon)."]}